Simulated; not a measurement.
{"formula": "SrNb8O14", "space_group": "Pbam", "property": "orbital make-up of the electronic states", "method": {"name": "r²SCAN, with Löwdin's projections of the states", "program": "our DFT code", "known_error": "In our tests on 61 crystals, our DFT code and VASP agreed within 0.05 eV on a centre and 1 point on a share nine times in ten, but another choice of orbitals often changes a share by 10 to 60% of itself, and typically moves a centre by 0.1 eV, or by 0.3 for an early metal's d and 0.7 for a metal's p."}, "notes": ["Our DFT code projects the states on free atoms' orbitals, made orthogonal by Löwdin's method, and our own script averages over energy, so counts and shares are approximate.", "A shell's centre is the mean energy of the middle 80% of its filled states, over all its element's atoms, and its marks are the means around their 10% and 90% points. Its count includes its share of the bonds, so a formally empty shell has one too.", "What a shell has below the lowest energy that is counted, as in the 2s bands of N, O and F, is left out, so its count can be short.", "Energies are from the valence-band top, and states are counted down to −12 eV. A shell may have gaps between its marks, so its centre is a mean and needn't be a level. Weight in a distant band can pull a mark far out, and the centre too.", "The shares of the highest filled and the lowest empty state are means over any states that are degenerate with them. Those within 0.3 eV can differ, since a flatter band nearby can outweigh that state.", "The rest of the states lies in shells that aren't named, such as most elements' outer s, or in no orbital, as between the atoms. Most metals' empty p shells aren't projected on, so their neighbours' counts and shares take in part of that weight.", "The empty d shell of Sr is projected on for the shares, and not for the counts.", "The d shell of Sr is wide enough to take in part of the neighbours' states, so its weight in the filled states can be too high."], "caution": "The crystal's structure or ground state is in some doubt; see the notes after the results.", "values": {"filled_shells": {"Nb 4d": {"electrons_per_atom": 3.1, "centre_eV": -3.65, "lower_mark_eV": -7.1, "upper_mark_eV": -0.3}, "O 2p": {"electrons_per_atom": 4.9, "centre_eV": -5.04, "lower_mark_eV": -7.0, "upper_mark_eV": -3.3}}, "shares_within_0.3_eV_of_the_valence_band_top_percent": {"Nb 4d": 81, "O 2p": 14, "the rest": 5}, "shares_within_0.3_eV_of_the_conduction_band_bottom_percent": {"Nb 4d": 86, "O 2p": 10, "Sr 4d": 1, "the rest": 3}, "shares_of_the_highest_filled_state_percent": {"Nb 4d": 78, "O 2p": 16, "the rest": 6}, "shares_of_the_lowest_empty_state_percent": {"Nb 4d": 84, "O 2p": 11, "the rest": 4}}, "structure": {"cell": {"a": 9.255, "b": 10.281, "c": 5.949}, "sites": [["Sr", "2a", 0, 0, 0], ["Nb", "4g", 0.1195, 0.335, 0], ["Nb", "4h", 0.117, 0.8371, 0.5], ["Nb", "8i", 0.1253, 0.5767, 0.2313], ["O", "2b", 0, 0, 0.5], ["O", "2d", 0, 0.5, 0.5], ["O", "4g", 0.2365, 0.1514, 0], ["O", "4h", 0.233, 0.6802, 0.5], ["O", "8i", 0.0057, 0.7537, 0.2466], ["O", "8i", 0.2393, 0.9136, 0.2468]], "relaxed_in": "r²SCAN", "starting_structure": "a measured one from the Crystallography Open Database"}, "ground_state": {"method": "r²SCAN", "program": "our DFT code", "energy_above_hull_meV_per_atom": 0, "magnetic_order": "none"}, "notes_on_the_results": {"notes": ["The remaining notes are on the crystal's structure and ground state.", "In r²SCAN, a gap as narrow as this crystal's is often half the real one, or less."]}, "run_times": {"this_property": ["Our DFT code, r²SCAN single point with density of states, 2 runs (46 atoms, 60 k-points, 360-point k-mesh for the density of states): 2.5 to 2.7 min each on 16 vCPUs (AMD EPYC).", "Of these, the runs added for the analysis of the shells (methods run: r²SCAN) used 39 vCPU-minutes.", "Of these, the runs added for the analysis of the band edges (methods run: r²SCAN) used 44 vCPU-minutes.", "A calculation may also rest on runs that weren't added for it."]}}